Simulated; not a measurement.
{"formula": "Ti3Ni12Sb", "space_group": "P4/mmm", "property": "orbital make-up of the electronic states", "method": {"name": "r²SCAN, with Löwdin's projections of the states", "program": "our DFT code", "known_error": "In our tests on 61 crystals, our DFT code and VASP agreed within 0.05 eV on a centre and 1 point on a share nine times in ten, but another choice of orbitals often changes a share by 10 to 60% of itself, and typically moves a centre by 0.1 eV, or by 0.3 for an early metal's d and 0.7 for a metal's p."}, "notes": ["Our DFT code projects the states on free atoms' orbitals, made orthogonal by Löwdin's method, and our own script averages over energy, so counts and shares are approximate.", "A shell's centre is the mean energy of the middle 80% of its filled states, over all its element's atoms, and its marks are the means around their 10% and 90% points. Its count includes its share of the bonds, so a formally empty shell has one too.", "Energies are from the Fermi level, and states are counted down to −12 eV, or −17 for Ti 3d, Sb 5s and Sb 5p. A shell may have gaps between its marks, so its centre is a mean and needn't be a level. Weight in a distant band can pull a mark far out, and the centre too.", "Densities of states are of both spins, and are converged to about 5%, except beside narrow peaks and in dips. Those at the Fermi level are averaged over about 0.1 eV, so beside a steep edge they take in its tail.", "The rest of the states lies in shells that aren't named, such as most elements' outer s, or in no orbital, as between the atoms. Most metals' empty p shells aren't projected on, so their neighbours' counts and shares take in part of that weight.", "These states are calculated without spin–orbit coupling, which would split Sb 5p."], "structure": {"cell": {"a": 3.604, "c": 14.398}, "sites": [["Ti", "1a", 0, 0, 0], ["Ti", "2g", 0, 0, 0.2456], ["Ni", "1c", 0.5, 0.5, 0], ["Ni", "1d", 0.5, 0.5, 0.5], ["Ni", "2h", 0.5, 0.5, 0.2458], ["Ni", "4i", 0, 0.5, 0.1225], ["Ni", "4i", 0, 0.5, 0.3673], ["Sb", "1b", 0, 0, 0.5]], "relaxed_in": "r²SCAN", "starting_structure": "a calculated one from the Alexandria database"}, "values": {"filled_shells": {"Ti 3d": {"electrons_per_atom": 2.9, "centre_eV": -3.03, "lower_mark_eV": -4.8, "upper_mark_eV": -1.2}, "Ni 3d": {"electrons_per_atom": 8.9, "centre_eV": -2.33, "lower_mark_eV": -4.0, "upper_mark_eV": -1.0}, "Sb 5s": {"electrons_per_atom": 1.6, "centre_eV": -11.16, "lower_mark_eV": -13.0, "upper_mark_eV": -4.4}, "Sb 5p": {"electrons_per_atom": 3.6, "centre_eV": -5.53, "lower_mark_eV": -7.8, "upper_mark_eV": -1.9}}, "states_at_the_fermi_level_per_eV_per_atom": 0.4, "mean_states_per_eV_per_atom_in_ranges_from_the_fermi_level": {"−1.5 to 0 eV": 1.16, "−0.3 to 0 eV": 0.23, "0 to 0.3 eV": 0.46, "0 to 1.5 eV": 0.93}, "shares_at_the_fermi_level_percent": {"Ni 3d": 62, "Ti 3d": 14, "Sb 5p": 13, "the rest": 11}, "states_at_the_fermi_level_per_eV_per_atom_of_its_element": {"Ti 3d": 0.3, "Ni 3d": 0.33, "Sb 5s": 0.009, "Sb 5p": 0.86}}, "ground_state": {"method": "r²SCAN", "program": "our DFT code", "energy_above_hull_meV_per_atom": 20, "magnetic_order": "none"}, "notes_on_the_results": {"notes": ["Within 1.5 eV of the Fermi level the density of states, per eV and atom and averaged over about 0.1 eV, is highest (2.77) at the lower end of that range. Within 1.5 eV of the Fermi level it is lowest (0.17) at −0.20 eV."]}, "run_times": {"this_property": ["Our DFT code, r²SCAN single point with density of states (16 atoms, 300 k-points, 1,620-point k-mesh for the density of states): 60 s on 16 vCPUs (Intel Xeon)."]}}